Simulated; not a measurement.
{"formula": "YbNiSi2", "space_group": "Cmcm", "property": "Bader charges", "method": {"name": "r²SCAN, with Bader's analysis of the density", "program": "our DFT code", "known_error": "In our tests on over 100 crystals, our DFT code's and VASP's mean charges of an element differed by 0.01 e in the median, and by about 0.3 e at most, in perchlorates, where our DFT code's match a calculation with all the electrons."}, "notes": ["Sites are numbered by element in the order of the structure's list, and are given only where an element's atoms differ by 0.05 e or more.", "A Bader charge is not an oxidation state: in a salt it's usually smaller, and in an alloy it also counts how the atoms share the space.", "Our own script averages the atoms' charges, and gives any maximum of the density on a bond between two like atoms of a non-metal or metalloid to those atoms.", "Electrons between the atoms, as in an electride, count as an atom's unless the density has a maximum there.", "The values leave out spin–orbit coupling.", "The remaining notes are on the crystal's structure and ground state.", "r²SCAN binds trivalent Yb too weakly, by about 0.6 eV for each Yb atom beyond its usual error, and divalent YbCl₂ by 0.4, in our tests against measurement. It also puts Yb's filled 4f levels too high, which narrows the gap of a compound of divalent Yb or closes it."], "caution": "The crystal's structure or ground state is in some doubt; see the notes after the results.", "structure": {"cell": {"a": 3.994, "b": 16.379, "c": 3.91}, "sites": [["Yb", "4c", 0, 0.1072, 0.25], ["Ni", "4c", 0, 0.3223, 0.25], ["Si", "4c", 0, 0.459, 0.25], ["Si", "4c", 0, 0.7506, 0.25]], "relaxed_in": "r²SCAN", "starting_structure": "a calculated one from the Materials Project"}, "values": {"mean_charges_e": {"Yb": 1.45, "Ni": -0.97, "Si": -0.24}, "charges_of_unlike_sites_e": {"Si1": -0.63, "Si2": 0.16}, "mean_basin_volumes_Å3": {"Yb": 14.9, "Ni": 14.9, "Si": 17.1}}, "ground_state": {"method": "r²SCAN", "program": "our DFT code", "energy_above_hull_meV_per_atom": 0, "magnetic_order": "none"}, "notes_on_the_results": {"notes": ["The remaining notes are on the crystal's structure and ground state.", "Spin–orbit coupling takes the ground state's density of states at the Fermi level from 0.59 to 1.02 per eV per atom. So large a change may come from a sharp peak, and is then unreliable."]}, "run_times": {"this_property": ["Our DFT code, r²SCAN single point with Bader charges (8 atoms, 720 k-points): 41 s on 4 vCPUs (AMD EPYC)."]}}